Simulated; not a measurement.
{"property": "migration barrier, by several methods", "host": "Al2O3", "host_structure": "corundum", "defect": "interstitial Li", "charge": 1, "unpaired_electrons": 0, "definition": "The highest point of the lowest path that was found on which the guest can travel without end in at least one direction, counted from the defect's lowest form (a form is a relaxed local minimum), at a fixed charge and spin. As for diffusion in equilibrium, the path needn't pass through that form, though a guest that starts there has to get out of it first. The guest may take a host atom's site while that atom stays beside it (within 3.3 Å for the lowest form, unless the path has a lower one, and about 4.7 Å on the way, or 0.3 Å more in the larger cell). It leaves out the energy to form the defect, and any trapping at others. That path is r²SCAN's, for travel within the (0 0 1) plane. Only this charge was tried. It needn't be the stable one at a given Fermi level.", "in_every_method": "The structures are r²SCAN's, in fixed supercells on the host's r²SCAN lattice, and the other methods' values are at those. A method shares the doubts of those that it builds on. There is no zero-point, thermal or spin–orbit term, and the two functionals have no added dispersion term. The values are for supercells with no spin polarisation, and a state with opposite moments on two parts of the defect can be lower. A charged cell has a uniform background, and no correction, which would nearly cancel in a barrier.", "check_against_measurements": "The only measured barriers of interstitials in oxides were of H, Li and He in TiO₂, SnO₂ and In₂O₃. The methods agreed far better with each other than with those. The search can miss a lower form or path, which no later method would mend, and a measured barrier can include trapping or be along a harder direction.", "methods": [{"method": "r²SCAN", "program": "dft", "how": "Plane-wave PAW DFT, on the host's r²SCAN lattice, with the supercell fixed and all atoms free. Forms were relaxed from many starts and joined by climbing-image elastic bands, in r²SCAN at 420 eV, in 80 sites with one mean-value k-point. The search then went on from its low forms and hops in 270 sites with the Γ point. In all it took 82 relaxations and 48 bands in r²SCAN. r²SCAN's barrier is from single points on the deciding structures, at 520 eV with one mean-value k-point. Those runs were made earlier, and aren't among the times below.", "known_error": "It missed 5 measured barriers in oxides by 0.42 eV on average (at worst 1.16 too low).", "barrier_eV": 2.6}, {"method": "HSE06", "program": "dft", "how": "r²SCAN's value, plus the change from r²SCAN to HSE06 in self-consistent single points, in 80 sites at 520 eV with one mean-value k-point.", "known_error": "It missed 5 measured barriers in oxides by 0.44 eV on average (at worst 1.17 too low).", "barrier_eV": 2.5}, {"method": "RPA+ on r²SCAN's orbitals", "program": "dft", "how": "r²SCAN's value, plus the change from r²SCAN to exact exchange with random-phase correlation and a local short-range correction, evaluated once on r²SCAN's orbitals. That is for the whole cell of 80 sites at 500 eV, without the cores' correlation, at the one k-point (½, ½, 0).", "known_error": "It missed 5 measured barriers in oxides by 0.47 eV on average (at worst 1.16 too low). Another k-point moved its change by up to 0.24 eV in a test with a small gap, and by 0.03 or less in four others.", "barrier_eV": 2.71, "each_run_with_its_scf": ["5.5 minutes on 32 vCPUs, with 14 GiB", "5.5 minutes on 32 vCPUs, with 13 GiB"]}, {"method": "RPA+ on HSE06's orbitals", "program": "dft", "how": "HSE06's value, plus the change from HSE06 to exact exchange with random-phase correlation and a local short-range correction, evaluated once on HSE06's orbitals. That is for the whole cell of 80 sites at 500 eV, without the cores' correlation, at the one k-point (½, ½, 0).", "known_error": "It missed 5 measured barriers in oxides by 0.47 eV on average (at worst 1.16 too low). Other k-points moved its change by up to 0.05 eV in five hops in Si and Ge.", "barrier_eV": 2.7, "each_run_with_its_scf": ["7.8 minutes on 32 vCPUs, with 19 GiB", "6.4 minutes on 32 vCPUs, with 19 GiB"]}, {"method": "CCSD(T) embedded in RPA+", "program": "dft", "how": "The value in RPA+ on HSE06's orbitals, plus the change when coupled cluster with singles, doubles and perturbative triples replaces it for a region around the defect, in the same cell and at the same k-point. It keeps about 8 to 11 virtual natural orbitals for each occupied one, with an MP2 correction for more. The rest of the crystal stays in RPA+.", "known_error": "It missed 5 measured barriers in oxides by 0.46 eV on average (at worst 1.13 too low). A larger region or more virtual orbitals moved it by up to 0.03 eV in five simple closed-shell hops.", "why_null": "It wasn't run, since a region of whole shells, with all the nearest neighbours of the atoms that change, would have over about 48 occupied orbitals, the limit that was set for these machines' memory.", "barrier_eV": null}], "structures": {"about": "r²SCAN's places in the smaller cell, in Å, of the atoms near the change, at the minimum and then at the saddle, where like atoms are paired by nearness. The saddle needn't lie beside the minimum, so the arrows needn't show a single hop, and an atom's periodic image may be nearer to the guest than the place that is shown.", "unit_cell_ang": [[4.759, 0.0, 0.0], [-2.379, 4.121, 0.0], [0.0, 0.0, 12.995]], "supercell_ang": [[4.759, 8.242, 0.0], [-4.759, 8.242, 0.0], [0.0, -5.495, 8.663]], "atoms": ["Li 0.00 0.00 0.00 → -0.25 -1.15 0.22", "Al -0.01 -2.77 -0.25 → 0.00 -2.80 -1.83", "O 0.72 -1.43 1.09 → 0.92 -1.37 1.35", "O -0.88 -1.34 -1.09 → -0.94 -1.36 -1.26", "O -0.73 -4.24 -1.08 → -0.77 -4.25 -1.13", "O 1.64 -2.62 -1.07 → 1.65 -2.65 -1.12", "O -1.60 0.09 1.09 → -1.56 0.05 1.03", "O 1.60 -0.09 -1.09 → 1.58 -0.13 -1.06", "O 0.88 1.34 1.09 → 0.94 1.39 1.12", "O -0.72 1.43 -1.09 → -0.74 1.49 -1.11", "O 0.73 -4.00 1.08 → 0.78 -4.07 1.20", "O -1.45 -2.74 1.07 → -1.49 -2.65 1.14", "O 0.92 -4.12 -3.25 → 0.81 -4.02 -3.15", "O -1.64 -2.85 -3.24 → -1.52 -2.83 -3.18", "O 0.75 -1.26 -3.30 → 0.71 -1.39 -3.18", "Al 0.00 0.00 2.14 → 0.08 0.06 2.10", "Al 0.00 0.00 -2.14 → -0.01 0.08 -2.02", "Al -2.40 -1.38 0.25 → -2.47 -1.44 0.25", "Al 0.00 -2.76 -4.10 → 0.01 -2.74 -4.32", "Al 0.00 -2.75 2.40 → 0.04 -2.75 2.27", "Al 2.39 -1.39 0.25 → 2.36 -1.41 0.28", "Al 0.00 -5.49 0.24 → 0.03 -5.37 0.26", "Al 0.01 2.77 0.25 → 0.02 2.74 0.27", "Al -2.39 1.39 -0.25 → -2.38 1.37 -0.25", "Al 2.40 1.38 -0.25 → 2.39 1.36 -0.23", "Al 2.38 -4.12 -1.92 → 2.42 -4.15 -1.91", "Al -2.38 -4.13 -1.92 → -2.44 -4.17 -1.90", "Al 0.00 -5.49 -2.42 → -0.04 -5.56 -2.40", "Al 2.38 -1.37 -2.40 → 2.43 -1.37 -2.39", "Al -2.38 -1.37 -2.40 → -2.42 -1.32 -2.44", "O -0.72 -1.28 3.30 → -0.66 -1.24 3.29", "O 1.45 -5.49 -1.08 → 1.45 -5.49 -1.09", "O -3.10 -2.63 -1.08 → -3.12 -2.64 -1.09", "O -1.64 2.63 1.07 → -1.63 2.61 1.09", "O 1.45 2.74 -1.07 → 1.44 2.71 -1.08", "O -3.10 -0.11 -1.07 → -3.11 -0.12 -1.08", "O 3.10 0.11 1.07 → 3.11 0.13 1.06"]}, "run_times": ["r²SCAN single point, in the DFT code, 2 runs (81 atoms): 6 s each on 16 vCPUs (AMD EPYC).", "HSE06 single point, in the DFT code, 2 runs (81 atoms): 21 to 24 s each on 16 vCPUs (AMD EPYC).", "RPA+ single point on r²SCAN's orbitals, in the DFT code, 2 runs (81 atoms): 330 to 331 s each on 32 vCPUs (AMD EPYC).", "RPA+ single point on HSE06's orbitals, in the DFT code, 2 runs (81 atoms): 383 to 471 s each on 32 vCPUs (AMD EPYC)."]}